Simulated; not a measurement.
{"formula": "Ba2Sr6PdAu", "space_group": "Fm-3m", "property": "Mössbauer parameters", "of": {"nucleus": "197Au"}, "method": {"name": "r²SCAN", "program": "dft", "known_error": "In our tests on ten salts, and no alloy, its splittings missed the measured ones by 0.4 mm/s on average, and by as much where they were small."}, "notes": ["The parameters are for atoms at rest. They are calculated with harder PAW data than usual. Velocities are for the γ ray of 77.3 keV.", "The line was fitted to shifts from −1.47 to +2.45 mm/s, so one outside that range may be further off.", "The values leave out spin–orbit coupling."], "structure": {"cell": {"a": 12.409}, "sites": [["Ba", "8c", 0.25, 0.25, 0.25], ["Sr", "24e", 0.2469, 0, 0], ["Pd", "4a", 0, 0, 0], ["Au", "4b", 0.5, 0.5, 0.5]], "relaxed_in": "r²SCAN", "starting_structure": "a calculated one from the Alexandria database"}, "values": {"sites": {"Au": {"isomer_shift_mm_per_s": null, "quadrupole_splitting_mm_per_s": 0}}}, "ground_state": {"method": "r²SCAN", "program": "dft", "energy_above_hull_meV_per_atom": 13, "magnetic_order": "none"}, "notes_on_the_results": {"notes": ["At Au the isomer shift comes out as +8.46 mm/s.", "By Löwdin's projections, Au's d orbitals hold 9.68 electrons. These counts move charge from anions to cations, so they compare only between sites with like neighbours, and to about 0.03 electron.", "The isomer shift is against a source in Pt, from the density at the nucleus by a straight line that is fitted to the measured shifts of 12 sites. It misses those by nearly a fifth of their range, so the shift isn't given as a value."]}, "run_times": {"this_property": ["r²SCAN single point with electric field gradients (10 atoms, 1,024 k-points, 800 eV cutoff): 32 s on 16 vCPUs (AMD EPYC).", "r²SCAN single point with electric field gradients (10 atoms, 432 k-points, 800 eV cutoff): 81 s on 4 vCPUs (AMD EPYC).", "r²SCAN single point (10 atoms, 6×6×6 k-mesh): 23 s on 4 vCPUs (AMD EPYC).", "Together these used 15 vCPU-minutes."]}}